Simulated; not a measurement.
{"formula": "Ni5Si", "space_group": "Amm2", "property": "plasma frequency and Fermi velocity", "method": {"name": "r²SCAN", "program": "The DFT code and BoltzTraP2 26.3.1", "known_error": "In our tests on 28 metals, its plasma frequencies missed the measured ones by 13% in the median and were mostly too high, most of all in the magnets Fe and FeSn, at 1.7 and 2.6 times the measured."}, "notes": ["BoltzTraP2 interpolated the bands from 545 irreducible k-points. The sums over the Fermi surface are at 300 K, without spin–orbit coupling. The plasma frequency is Drude's, unscreened. All electrons are taken to have one mean free path λ, which isn't calculated. Correlations that make electrons heavier are left out.", "These are the figures of the magnetic order that is given, and can change much with that order.", "The remaining notes are on the crystal's structure and ground state.", "r²SCAN can give a metal moments that are too large, or that the real one lacks, and can choose the wrong order."], "caution": "The crystal's structure or ground state is in some doubt; see the notes after the results.", "structure": {"cell": {"a": 3.98, "b": 2.533, "c": 12.497}, "sites": [["Ni", "2a", 0, 0, 0], ["Ni", "2a", 0, 0, 0.3309], ["Ni", "2a", 0, 0, 0.6642], ["Ni", "2b", 0.5, 0, 0.1198], ["Ni", "2b", 0.5, 0, 0.4452], ["Si", "2b", 0.5, 0, 0.7825]], "relaxed_in": "r²SCAN", "starting_structure": "a calculated one from the Alexandria database"}, "values": {"plasma_frequency_eV": 4.18, "rms_fermi_velocity_1e5_m_per_s": 2.71, "resistivity_times_mean_free_path_1e-16_ohm_m2": 9.04, "lowest_plasma_frequency_eV": 3.47, "highest_plasma_frequency_eV": 4.51, "resistivity_times_mean_free_path_along_best_axis_1e-16_ohm_m2": 7.04, "resistivity_times_mean_free_path_along_worst_axis_1e-16_ohm_m2": 14.2, "spin_polarisation_of_current_percent": 27}, "ground_state": {"method": "r²SCAN", "program": "dft", "energy_above_hull_meV_per_atom": 107, "magnetic_order": "ferromagnetic"}, "notes_on_the_results": {"notes": ["The plasma frequency is 4.51 eV along a, 4.49 along b and 3.47 along c, with a root mean square of 4.18.", "The resistivity times λ is 7.04 × 10⁻¹⁶ Ω m² along b, 8.37 along a and 14.2 along c, with a harmonic mean of 9.04.", "The mean plasma frequency is 3.33 eV for the majority spin and 2.53 eV for the minority spin, which add in squares. In these sums the two spins have 0.18 and 0.78 states per eV and atom, with root-mean-square velocities of 5.00 and 1.81 × 10⁵ m/s. With one relaxation time, the current's spin polarisation is 27%, in favour of the majority spin.", "The remaining notes are on the crystal's structure and ground state.", "Another structure of this formula, one from Alexandria in space group Cmmm, lies 79 meV per atom below the crystal."]}, "run_times": {"this_property": ["r²SCAN single point with band energies, 3 runs (6 atoms, 1,440 k-points, spin-polarised): from 16 s (bands at 320 k-points) to 22 s (bands at 212 k-points) on 16 vCPUs (AMD EPYC), summing to 56 s.", "BoltzTraP2, band interpolation and Boltzmann transport, 2 runs (6 atoms, 16 bands): 10 s (545 irreducible k-points) and 11 s (212 irreducible k-points) on 4 vCPUs (Intel Xeon).", "Together these used 16 vCPU-minutes."]}}